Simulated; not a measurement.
{"step": "SiF2I* → SiFI* + F*", "face": "δ-Ni₂Si(100)", "about": "Part of a network of reactions for the thermal atomic layer deposition of Ni2Si on itself. The slab was cut from the crystal at rev-vdW-DF2's lattice (a = 5.016, b = 3.715, c = 7.040 Å), and is 6.9 Å thick, with its lowest 44% of atoms held and Ni outermost. In rev-vdW-DF2 it had the lowest surface energy, by only 1 to 3%, of 57 endings of 9 low-index faces that aren't polar, each in its smallest cell, at chemical potentials midway between those of the film's equilibria with its two neighbouring solids. In rev-vdW-DF2's tests of this slab with Cl, CO and an adatom, a finer k-mesh than the energies' moved an energy of adsorption by up to 0.007 eV (0.5%), a wider cell (where the site was the same) by 0.009 eV (0.7%), and more held layers by 0.07 eV (5.0%), where the percentages are of those energies' mean size. The film is taken to be this form of the crystal, though it may grow in another, or be amorphous.", "method": "Plane-wave PAW DFT in our DFT code. rev-vdW-DF2 made the structures and vibrations, from starts that learned potentials proposed, and r²SCAN+rVV10, optB88-vdW and RPBE are single points on those structures. optB88-vdW is close kin to rev-vdW-DF2, so their agreement shows little, and RPBE has no dispersion, so it binds large fragments too weakly. A star marks what is adsorbed. Each fragment is alone in its cell on a clean face, where a film that grows is crowded and rough. Energies are electronic, with no zero-point energy unless they say so. The slab is Ni48Si24, with its lowest 32 atoms held, in a cell of 1.05 nm² by 22.5 Å, with a dipole correction. Its k-mesh is 2×2 shifted for structures and 3×3 for energies, which are extrapolated from a Gaussian smearing of 0.2 eV. Each energy had a search for lower electronic states. rev-vdW-DF2's also tested for a magnet, and the other methods have spin only where it found one. Wavenumbers are with the slab held still, so by the reduced mass the stretch of a bond to one of its atoms is too low, by up to about half where that atom is much the lighter. Reactants and products are each at their lowest found, and apart, from runs that aren't among those timed here. Atoms count as bonded within 1.22 times the sum of their covalent radii plus 0.1 Å, and hollows of different stacking aren't told apart.", "search": "The learned potential PET-MAD began 18 scans and 40 guesses with the bonds half made, and refined the lowest, which it also tried at 24 other places. Another learned potential climbed from 32 copies of the lowest tops. DFT tried 2 of the lowest paths, and a lower one may exist. Moves between sites and conformers are taken to be faster than the step. One calculator jumped between all these structures, which is the likely cause of any warning on its trajectory's energy.", "known_errors": ["Against 15 barriers of small molecules on Ru, Rh, Ir and NiAl, derived from measurements (three are those of functionals that match molecular beams, one of them RPBE), the mean absolute error was 0.41 eV (46% of the mean size) in rev-vdW-DF2, 0.50 (55%) in r²SCAN+rVV10, 0.35 (39%) in optB88-vdW and 0.16 (18%) in RPBE. On average rev-vdW-DF2 put the 7 from the gas 0.56 eV (77%) too low, the 5 splittings on the surface 0.29 eV (31%) too low and the 3 recombinations 0.28 eV (22%) too high. In rev-vdW-DF2, 29 differences between them of over 0.2 eV (0.87 on average) were 58% off, and 86% had the right sign. So rev-vdW-DF2 missed our pass mark (0.2 eV and 25%, with differences under 50% off and 85% right in sign). RPBE met it. Trends between faces are barely tested. No measured case had a halogen, a precursor or a large ligand, or was on Mo or a silicide.", "A random 162 steps were searched again on PET-MAD alone, about three times as hard and from another seed. In rev-vdW-DF2 its top was over 0.1 eV lower (about 14% of a typical barrier) in 24, and that much higher in 11. Only 10 of the lower ones were converged saddles that lead to the products, and those were at most 0.5 eV lower.", "As a test of the program alone, VASP made r²SCAN+rVV10 single points on the same structures for 1099 steps of smaller fragments without spin. Its barriers differed from our DFT code's by a mean 0.004 eV (0.6% of their mean size), and by at most 0.03."], "outcome": "The top is a saddle that was converged on DFT's forces, with a negative curvature along its mode. DFT relaxations from its two sides gave the structures before and after it. Those could stop at 0.05 eV/Å, so either may be a shelf and no true minimum.", "top_above_the_reactants_eV": {"rev-vdW-DF2": 1.23, "r²SCAN+rVV10": 1.38, "optB88-vdW": 1.17, "RPBE": 1.25, "range": "0.21 eV, 17% of their mean size (0.21 eV without RPBE)"}, "rates": {"about": "By transition-state theory, at kT/h over the highest in free energy of the top and the two sides, with no tunnelling, diffusion or count of equivalent paths. Where two fragments meet, a constant is per site, and is to be multiplied by both coverages. The adsorbate's atoms vibrate harmonically on a rigid slab, with imaginary modes and those under 50 cm⁻¹ raised to that, which understates the entropy of what is loosely bound.", "°C": [200, 300, 400], "forward": {"rev-vdW-DF2_zero_point_change_to_the_top_eV": -0.03, "rev-vdW-DF2_prefactor_over_the_top_at_300_°C_per_s": "3.8e+12", "log10_rate_constant_per_s": {"rev-vdW-DF2": [-0.2, 2.0, 3.6], "r²SCAN+rVV10": [-1.8, 0.8, 2.5], "optB88-vdW": [0.4, 2.6, 4.1], "RPBE": [-0.4, 1.9, 3.5], "range": [2.2, 1.8, 1.6], "range_without_RPBE": [2.2, 1.8, 1.6]}}, "backward": {"rev-vdW-DF2_zero_point_change_to_the_top_eV": -0.01, "rev-vdW-DF2_prefactor_over_the_top_at_300_°C_per_s": "2.2e+12", "log10_rate_constant_per_s": {"rev-vdW-DF2": [6.0, 7.1, 7.9], "r²SCAN+rVV10": [4.6, 6.0, 6.9], "optB88-vdW": [7.1, 8.0, 8.7], "RPBE": [5.9, 7.0, 7.8], "range": [2.5, 2.0, 1.8], "range_without_RPBE": [2.5, 2.0, 1.8]}}}, "in_rev-vdW-DF2": {"apart": {"SiF2I*": "Si to 2 Ni; I to 2 Ni", "F*": "F to 1 Si", "SiFI*": "Si to 3 Ni and 1 Si; I to 2 Ni"}, "along_the_path": {"before": {"eV_against_the_top_on_the_structures_mesh": -0.98, "parting_Si2–F3_Å": 1.61, "bonded": "Si to 1 Ni; I to 1 Ni"}, "top": {"eV_against_the_top_on_the_structures_mesh": 0.0, "parting_Si2–F3_Å": 2.47, "bonded": "Si to 1 Ni; F to 1 Si; I to 1 Ni"}, "after": {"eV_against_the_top_on_the_structures_mesh": -0.06, "parting_Si2–F3_Å": 3.65, "bonded": "Si to 1 Ni; F to 1 Si; I to 1 Ni"}}, "at_the_top": {"bonds_to_the_slab_Å": {"Si2–Ni(s)": [2.11], "F3–Si(s)": [1.72], "I4–Ni(s)": [2.56]}, "own_bonds_Å": {"F1–Si2": 1.6, "Si2–I4": 2.59}, "bader_charge_e": -0.52, "bader_charges_e": {"F1": -0.85, "Si2": 1.5, "F3": -0.87, "I4": -0.3}, "work_function_eV": {"clean": 4.95, "with_it": 4.97}, "d_band_centre_of_the_bonded_atoms_when_clean_eV": -1.33, "largest_move_of_a_slab_atom_Å": 0.18, "wavenumbers_cm-1": "88i 35 58 78 100 129 150 179 199 352 469 850", "structure_Å": "F1 0.00 0.00 3.36; Si2 0.75 -0.16 1.95; F3 -1.14 -1.56 1.18; I4 2.56 -1.91 2.54; Ni(s) 0.63 0.60 -0.01; Si(s) -0.95 -1.10 -0.47; Ni(s) 3.22 -2.03 0.07"}}, "doubts": ["Some of these results are doubtful; see the notes after them."], "notes_on_the_results": {"doubts": ["SiF2I* is 0.28 eV higher in rev-vdW-DF2 in the lowest pose found with no bond past the usual limit."]}, "run_times": ["a search for a fragment's poses with the learned potential PET-MAD (76 atoms): 467 s on 16 vCPUs (AMD EPYC).", "a search for a step's saddles with the learned potential PET-MAD (76 atoms): 1,463 s on 16 vCPUs (Intel Xeon).", "rev-vdW-DF2 search for a saddle and its ends in our DFT code, with the learned potential PET-MAD choosing the steps (76 atoms): 454 s on 16 vCPUs (AMD EPYC).", "rev-vdW-DF2 relaxation of a slab in our DFT code (72 atoms): 23 s on 16 vCPUs (AMD EPYC).", "rev-vdW-DF2 single point on a slab in our DFT code, with a search for lower electronic states, 3 runs (72 to 76 atoms): 21 to 208 s each on 16 vCPUs (AMD EPYC).", "r²SCAN+rVV10 single point on a slab in our DFT code, with a search for lower electronic states, 2 runs (72 to 76 atoms): 89 to 148 s each on 16 vCPUs (AMD EPYC).", "optB88-vdW single point on a slab in our DFT code, with a search for lower electronic states, 2 runs (72 to 76 atoms): 32 to 100 s each on 16 vCPUs (AMD EPYC).", "RPBE single point on a slab in our DFT code, with a search for lower electronic states, 2 runs (72 to 76 atoms): 26 to 125 s each on 16 vCPUs (AMD EPYC, Intel Xeon).", "searches for saddles and their ends with a learned potential, and not DFT (76 atoms): 18 s on one shared H100.", "rev-vdW-DF2 force constants of an adsorbate by finite differences in our DFT code (76 atoms): 505 s on 16 vCPUs (Intel Xeon)."]}